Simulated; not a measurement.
{"formula": "KNaNpCl6", "space_group": "P-31c", "property": "magnetic ground state among collinear orders", "method": {"name": "r²SCAN+rVV10", "program": "dft", "known_error": "On compounds of Ce, Yb and the actinides in our tests, it told rightly whether a magnet has a net moment or is an antiferromagnet in 29 of 41, and gave moments to 30 of 43 that have no magnetic order."}, "notes": ["The moments are spins alone, and a site's is that within a sphere whose radius is about 0.4 of its atom's shortest bond.", "The values with spin–orbit coupling rest on a further run, with no atom moved and the spins started along c. All the others leave it out. A small change in an actinide's spin doesn't show that the coupling matters little.", "A partly filled 5f shell has several states in r²SCAN, and a calculation can end in one that is up to 0.1 eV per atom above the lowest, with another gap and another ranking of the magnetic orders.", "The moments on neptunium are the spins alone, without the orbital moment, which opposes the spin and is usually as large or larger. The real moments on neptunium, and their order, may be quite different, or they may vanish.", "r²SCAN puts the filled 5f levels of neptunium too high and the empty ones too low, so the real gap may be much wider than r²SCAN's, as it was by 1.5 to 2 eV in our tests of three dioxides.", "With spin–orbit coupling a gap in r²SCAN+rVV10 is usually too narrow, so it needn't be nearer the real one than the gap without."], "caution": "Some of these results are doubtful; see the notes after them.", "values": {"magnetic_order": "ferromagnetic", "kind_of_order_is_decided_in_this_method": false, "net_moment_μB_per_formula_unit": 3.0, "magnetisation_T": 0.13, "site_moments_μB": {"Np": 2.86}, "with_spin_orbit": {"sizes_of_spin_moments_μB": {"Np": 2.72}, "net_spin_moment_μB_per_formula_unit": 2.87}, "without_it_on_the_same_k_points": {"sizes_of_spin_moments_μB": {"Np": 2.86}, "net_spin_moment_μB_per_formula_unit": 3.0}}, "structure": {"cell": {"a": 7.021, "c": 12.859}, "sites": [["K", "2b", 0, 0, 0], ["Na", "2c", "1/3", "2/3", 0.25], ["Np", "2d", "2/3", "1/3", 0.25], ["Cl", "12i", 0.0173, 0.3736, 0.6337]], "relaxed_in": "r²SCAN+rVV10", "starting_structure": "a calculated one from the Alexandria database"}, "ground_state": {"method": "r²SCAN+rVV10", "program": "dft", "energy_above_hull_meV_per_atom": 8}, "notes_on_the_results": {"notes": ["The magnetic order is undecided, since the lowest states are too close to rank with confidence. One of them has opposed spins and no net moment, and the values are for another. The spins lie 7.0 Å or more apart and hardly couple, so they would be paramagnetic at all but the lowest temperatures.", "This is the lowest state found from seven collinear starts. With the full k-points, and relaxed only where that promised a gain, the best other state, in which the share of Np–Np pairs that are opposed is none at 7.02 Å and all at 7.60 Å, lies within 0.1 meV per Np of it."]}}